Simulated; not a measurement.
{"material": "I4/mmm PbF₄(001) on Pnma BaBr₂(100)", "family": "junctions of semiconductors and insulators", "design": {"substrate": "BaBr2", "film": "PbF4", "fit": 1}, "method": "One abrupt interface between two stoichiometric slabs in vacuum, at 0 K, with the film strained to the substrate. Indices are on the axes of each space group's standard setting. Each crystal was relaxed beforehand in r²SCAN+rVV10 in VASP. The learned potential PET-MAD ranked its faces and endings, and with D3 chose the arrangement, and but for magnetic metals and some other magnets set the film's thinning and inner displacements and each slab's far face, which DFT holds as they are. r²SCAN+rVV10 in our DFT code (PAW, 480 eV, dipole correction) relaxed up to 6 Å on each side of the interface, and the same atoms of each slab alone, for up to three pairs of endings. The values are those of the pair with the highest work of separation less the cost of its two cuts, which is the potential's less what the bare slabs gain in DFT. That pair's bare substrate is then looked up in a table, made once beforehand, of the slabs that this library's calculations relaxed for the same cut of that face. The lowest in the same cell and on the same k-mesh is taken, unless one on another mesh, or in a smaller cell that tiles this one, is clearly lower. Any with more paired anions is passed over. The table's slab is run as it stands, in this cell and on this k-mesh, and here it's 0.06 J/m² lower than the search's own. So the work of separation, the substrate's bare levels and the dipole are that slab's. The bare film is the search's own, and may not be its lowest. The field that carries the joined cell's band edges to the interface is still fitted with the search's own slab. Band edges are those of the unstrained bulk crystals in HSE06, plus any spin–orbit shift, lined up by the atoms' potentials in each slab's middle, and followed to the interface along any field there. The spin–orbit shifts of PbF₄ are HSE06's own, on that build. They're how far the whole zone's edges move, against the mean potential, when the coupling is turned on. The spin–orbit shifts of BaBr₂ are from r²SCAN in VASP.", "check_against_measurements": {"summary": "The valence offsets were compared with published measurements on 103 pairs, whatever face was measured, and the conduction offsets on 40, many of them derived from measured gaps. They were 0.91 and 0.93 eV off (root mean square). Half of the valence offsets were within 0.38 eV, but 19 missed by over 1 eV, and the worst by 3.9 eV. Sorted afterwards, those with a face that is said to be made neutral by a partly filled plane, or with a warning of a field, did no better than predicting no change, and those with a gap of over 6 eV were about 1.2 eV off. The work and the dipole are unchecked. About a fifth of the library was added after this comparison: most of its magnets, ordered alloys and semimetals, every crystal of over 24 atoms, and those with Pr, Nd or a noble gas.", "properties": {"valence offset": {"bar": "missed, with a mean error in a change of 0.92 eV, against a bar of 0.35 and 1.76 for predicting no change", "least_change_taken_as_resolved": "0.95 eV"}, "conduction offset": {"bar": "missed, with a mean error in a change of 0.70 eV, against a bar of 0.35 and 1.42 for predicting no change", "least_change_taken_as_resolved": "0.95 eV"}}}, "known_limit": "Our DFT code often warns that a k-mesh, which is shifted off Γ, lacks the crystal's symmetry. For 107 bulk crystals with that warning, the HSE06 gaps were within 0.1 eV of VASP's. Its effect on the slabs is untested.", "warnings": ["Nothing tests how far the two crystals would react in time, or whether this interface could be grown. Other faces, endings or oxygen contents can give very different values."], "caution": "Some of these results are doubtful; see the notes after them.", "substrate": {"formula": "BaBr2", "space_group": "Pnma", "lattice_lengths_A": [8.241, 4.939, 9.924], "face": "(100)", "cells_in_the_ending": 1, "outer_planes_before_relaxing": "Br, Br at 1.4 Å, Ba₂ at 2.3 Å", "on_the_relaxed_bare_face": "each element's outermost atom lies at a depth of 0.0 Å for Br and 1.9 Å for Ba", "hse06_gap_eV": 5.19, "r2scan_rvv10_gap_without_spin_orbit_coupling_eV": 4.68, "spin_orbit_coupling_included": true, "bare_ionisation_energy_eV": 7.75, "bare_electron_affinity_eV": 2.55}, "film": {"formula": "PbF4", "space_group": "I4/mmm", "lattice_lengths_A": [4.281, 4.281, 7.691], "face": "(001)", "cells_in_the_ending": 1, "outer_planes_before_relaxing": "F, PbF₂ at 2.0 Å", "on_the_relaxed_bare_face": "each element's outermost atom lies at a depth of 0.0 Å for F and 1.9 Å for Pb", "note": "The lattice lengths are the unstrained crystal's, and the bare levels the strained film's.", "hse06_gap_eV": 3.76, "r2scan_rvv10_gap_without_spin_orbit_coupling_eV": 2.58, "spin_orbit_coupling_included": true, "bare_ionisation_energy_eV": 11.89, "bare_electron_affinity_eV": 8.13}, "fit": "5 cells of PbF₄(001) on 2 of BaBr₂(100), with [2-10] along [010], in 98.0 Å² and 185 atoms; the film is strained by +3.7% and +3.2% in the plane and −0.8% along its normal", "values": {"valence_offset_eV": -2.81, "conduction_offset_eV": -4.25, "work_of_separation_J_per_m2": 0.73, "shortest_distance_across_A": 2.51, "interface_dipole_eV": 1.33, "alignment": "staggered (type II), with the lower conduction edge in PbF₄ and the higher valence edge in BaBr₂"}, "standard_errors": {}, "definitions": {"valence_offset_eV": "The film's valence edge less the substrate's.", "conduction_offset_eV": "The film's conduction edge less the substrate's.", "work_of_separation_J_per_m2": "The energy to part the interface into two relaxed slabs, with the film still strained.", "shortest_distance_across_A": "The shortest distance between an atom of the substrate and one of the film.", "interface_dipole_eV": "How far joining raises the film's levels against the substrate's, from where a common vacuum level puts them."}, "search": ["the learned potential PET-MAD, with D3's dispersion, relaxed 32 placings of 2 pairs of endings, and has a work of separation of 0.89 J/m² for this one, against its own bare slabs", "BaBr₂ ends, before relaxing and in one cell of its face, in Br, Br at 1.4 Å, Ba₂ at 2.3 Å", "PbF₄ ends, before relaxing and in one cell of its face, in F, PbF₂ at 2.0 Å"], "other_endings": ["with BaBr₂ ending in Br, Br at 1.0 Å, Ba₂ at 1.8 Å, Br at 2.7 Å, the search's own cells rank 0.26 J/m² behind in the same DFT, and that pair was taken no further"], "bonding": "shortest distance across 2.51 Å (F–Ba, the film's atom first); contacts within 1.17 times their covalent radii and 0.7 Å of both atoms' shortest: F–Ba 8.2 per nm² at 2.51–2.74 Å", "structure": {"cell_A": [[9.878, 0.0, 0.0], [0.0, 9.924, 0.0], [0.0, 0.0, 53.76]], "symbols": "Br Br Ba Ba Br Br Br Br Ba Ba Br Br Br Br Ba Ba Br Br Br Br Ba Ba Br Br Br Br Ba Ba Br Br Br Br Ba Ba Br Br Br Br Ba Ba Br Br Br Br Ba Ba Br Br Br Br Ba Ba Br Br Br Br Ba Ba Br Br F Pb F F F F Pb F F F F Pb F F F F Pb F F F F Pb F F F F Pb F F F F Pb F F F F Pb F F F F Pb F F F F Pb F F F F Pb F F F F Pb F F F F Pb F F F F Pb F F F F Pb F F F F Pb F F F F Pb F F F F Pb F F F F Pb F F F F Pb F F F F Pb F F F F Pb F F F F Pb F F F F Pb F F F F Pb F F F", "substrate_atoms": 60, "positions_from_the_learned_potential_A": [[3.71, 6.53, 6.6], [1.24, 9.69, 7.46], [1.24, 6.43, 8.52], [3.71, 1.1, 8.9], [3.7, 4.21, 9.47], [3.71, 8.26, 10.53], [1.24, 1.68, 11.09], [1.23, 5.66, 11.88], [1.23, 8.75, 12.82], [3.7, 3.78, 12.84], [3.7, 0.69, 13.71], [3.7, 6.66, 14.66], [1.23, 3.27, 15.12], [1.23, 9.23, 16.08], [1.23, 6.14, 16.94], [3.7, 1.18, 16.96], [3.7, 4.27, 17.83], [3.7, 8.23, 18.78], [1.23, 1.69, 19.25], [1.23, 5.65, 20.2], [1.23, 8.75, 21.06], [3.7, 3.78, 21.08], [3.77, 0.75, 21.97], [3.45, 6.72, 22.62], [1.39, 3.34, 23.24], [1.63, 9.23, 24.6], [1.05, 6.1, 25.1], [3.82, 1.59, 25.31], [3.77, 4.68, 26.24], [0.07, 3.11, 26.77], [8.65, 6.53, 6.6], [6.18, 9.69, 7.46], [6.18, 6.43, 8.52], [8.65, 1.1, 8.9], [8.64, 4.21, 9.47], [8.65, 8.26, 10.53], [6.18, 1.68, 11.09], [6.17, 5.66, 11.88], [6.17, 8.75, 12.82], [8.64, 3.78, 12.84], [8.64, 0.69, 13.71], [8.64, 6.66, 14.66], [6.17, 3.27, 15.12], [6.17, 9.23, 16.08], [6.17, 6.14, 16.94], [8.64, 1.18, 16.96], [8.64, 4.27, 17.83], [8.64, 8.23, 18.78], [6.17, 1.69, 19.25], [6.17, 5.65, 20.2], [6.17, 8.75, 21.06], [8.64, 3.78, 21.08], [8.59, 0.72, 22.15], [8.77, 6.84, 22.63], [6.12, 3.74, 23.39], [5.76, 8.81, 24.37], [6.42, 6.38, 26.45], [8.54, 9.88, 25.46], [8.18, 3.55, 25.17], [6.27, 1.33, 27.16], [1.2, 5.85, 47.16], [1.21, 5.85, 45.21], [2.19, 3.87, 45.24], [9.11, 4.85, 45.24], [0.22, 2.88, 43.17], [9.12, 9.83, 43.25], [0.22, 2.88, 41.21], [9.11, 4.87, 41.21], [2.2, 3.87, 41.21], [1.21, 5.86, 39.37], [0.22, 2.88, 39.24], [1.21, 5.86, 37.39], [2.19, 3.88, 37.39], [9.11, 4.87, 37.39], [0.22, 2.88, 35.55], [9.11, 9.83, 35.42], [0.22, 2.88, 33.58], [9.11, 4.87, 33.58], [2.2, 3.87, 33.58], [1.32, 5.83, 31.67], [0.24, 2.89, 31.59], [1.18, 5.91, 29.7], [1.97, 3.89, 29.39], [9.18, 5.08, 29.41], [9.25, 9.61, 27.86], [3.18, 1.88, 47.16], [3.18, 1.88, 45.21], [4.17, 9.82, 45.24], [1.21, 0.88, 45.24], [2.2, 8.84, 43.17], [1.21, 5.86, 43.25], [2.2, 8.84, 41.21], [1.21, 0.9, 41.21], [4.17, 9.83, 41.21], [3.18, 1.89, 39.37], [2.2, 8.84, 39.24], [3.18, 1.89, 37.39], [4.17, 9.83, 37.39], [1.21, 0.9, 37.39], [2.2, 8.84, 35.55], [1.21, 5.86, 35.42], [2.2, 8.84, 33.58], [1.21, 0.9, 33.58], [4.17, 9.83, 33.58], [3.02, 1.92, 31.71], [2.21, 8.83, 31.59], [2.93, 1.93, 29.73], [3.99, 9.9, 29.58], [1.09, 0.83, 29.7], [1.2, 6.2, 27.68], [7.13, 3.87, 47.16], [7.13, 3.87, 45.21], [8.12, 1.88, 45.24], [5.16, 2.87, 45.24], [6.15, 0.9, 43.17], [5.16, 7.85, 43.25], [6.15, 0.9, 41.21], [5.16, 2.88, 41.21], [8.12, 1.89, 41.21], [7.13, 3.88, 39.37], [6.15, 0.9, 39.24], [7.14, 3.88, 37.39], [8.12, 1.89, 37.39], [5.16, 2.88, 37.39], [6.15, 0.9, 35.55], [5.16, 7.85, 35.42], [6.15, 0.9, 33.58], [5.16, 2.88, 33.58], [8.12, 1.89, 33.58], [7.11, 3.82, 31.89], [6.14, 0.85, 31.59], [7.02, 3.79, 29.86], [8.24, 1.7, 29.66], [4.72, 2.91, 29.48], [4.92, 8.17, 27.62], [9.1, 9.82, 47.16], [9.11, 9.82, 45.21], [0.22, 7.84, 45.24], [7.14, 8.82, 45.24], [8.13, 6.85, 43.17], [7.14, 3.88, 43.25], [8.12, 6.85, 41.21], [7.13, 8.84, 41.21], [0.22, 7.84, 41.21], [9.11, 9.83, 39.37], [8.12, 6.85, 39.24], [9.11, 9.83, 37.39], [0.22, 7.84, 37.39], [7.14, 8.84, 37.39], [8.12, 6.85, 35.55], [7.14, 3.88, 35.42], [8.12, 6.85, 33.58], [7.13, 8.84, 33.58], [0.22, 7.84, 33.58], [9.06, 9.71, 31.86], [8.12, 6.87, 31.59], [9.03, 9.73, 29.89], [0.23, 7.87, 29.75], [7.08, 8.79, 29.48], [8.69, 7.3, 25.91], [5.15, 7.84, 47.16], [5.16, 7.84, 45.21], [6.14, 5.85, 45.24], [3.19, 6.84, 45.24], [4.18, 4.87, 43.17], [3.19, 1.89, 43.25], [4.17, 4.87, 41.21], [3.18, 6.85, 41.21], [6.15, 5.86, 41.21], [5.16, 7.85, 39.37], [4.17, 4.87, 39.24], [5.16, 7.85, 37.39], [6.14, 5.86, 37.39], [3.18, 6.85, 37.39], [4.17, 4.87, 35.55], [3.18, 1.89, 35.42], [4.17, 4.87, 33.58], [3.18, 6.85, 33.58], [6.15, 5.86, 33.58], [5.13, 7.88, 31.63], [4.18, 4.89, 31.59], [5.01, 8.03, 29.67], [6.0, 6.22, 29.08], [3.14, 6.89, 29.52], [2.73, 1.7, 27.69]], "relaxed_positions_A": [[3.71, 6.53, 6.6], [1.24, 9.69, 7.46], [1.24, 6.43, 8.52], [3.71, 1.1, 8.9], [3.7, 4.21, 9.47], [3.71, 8.26, 10.53], [1.24, 1.68, 11.09], [1.23, 5.66, 11.88], [1.23, 8.75, 12.82], [3.7, 3.78, 12.84], [3.7, 0.69, 13.71], [3.7, 6.66, 14.66], [1.23, 3.27, 15.12], [1.23, 9.23, 16.08], [1.23, 6.14, 16.94], [3.7, 1.18, 16.96], [3.7, 4.27, 17.83], [3.7, 8.23, 18.78], [1.23, 1.69, 19.25], [1.23, 5.65, 20.2], [1.23, 8.75, 21.06], [3.7, 3.78, 21.08], [3.77, 0.75, 22.0], [3.44, 6.69, 22.69], [1.39, 3.32, 23.28], [1.63, 9.22, 24.67], [1.03, 6.08, 25.11], [3.78, 1.6, 25.28], [3.7, 4.65, 26.37], [0.11, 3.07, 26.79], [8.65, 6.53, 6.6], [6.18, 9.69, 7.46], [6.18, 6.43, 8.52], [8.65, 1.1, 8.9], [8.64, 4.21, 9.47], [8.65, 8.26, 10.53], [6.18, 1.68, 11.09], [6.17, 5.66, 11.88], [6.17, 8.75, 12.82], [8.64, 3.78, 12.84], [8.64, 0.69, 13.71], [8.64, 6.66, 14.66], [6.17, 3.27, 15.12], [6.17, 9.23, 16.08], [6.17, 6.14, 16.94], [8.64, 1.18, 16.96], [8.64, 4.27, 17.83], [8.64, 8.23, 18.78], [6.17, 1.69, 19.25], [6.17, 5.65, 20.2], [6.17, 8.75, 21.06], [8.64, 3.78, 21.08], [8.59, 0.73, 22.2], [8.74, 6.85, 22.7], [6.11, 3.76, 23.49], [5.72, 8.84, 24.39], [6.36, 6.35, 26.31], [8.53, 9.85, 25.44], [8.19, 3.52, 25.21], [6.25, 1.3, 27.24], [1.16, 5.83, 47.08], [1.16, 5.83, 45.12], [2.15, 3.84, 45.15], [9.07, 4.83, 45.15], [0.18, 2.86, 43.08], [9.07, 9.81, 43.16], [0.18, 2.86, 41.12], [9.07, 4.84, 41.12], [2.15, 3.85, 41.12], [1.16, 5.84, 39.28], [0.18, 2.86, 39.15], [1.17, 5.84, 37.3], [2.15, 3.85, 37.3], [9.07, 4.84, 37.3], [0.18, 2.86, 35.46], [9.07, 9.81, 35.33], [0.18, 2.86, 33.49], [9.07, 4.84, 33.49], [2.15, 3.85, 33.49], [1.31, 5.82, 31.66], [0.22, 2.89, 31.52], [1.2, 5.89, 29.69], [1.99, 3.86, 29.43], [9.19, 5.06, 29.43], [9.28, 9.6, 27.85], [3.13, 1.86, 47.08], [3.14, 1.86, 45.12], [4.13, 9.8, 45.15], [1.17, 0.86, 45.15], [2.16, 8.82, 43.08], [1.17, 5.84, 43.16], [2.15, 8.82, 41.12], [1.16, 0.88, 41.12], [4.13, 9.81, 41.12], [3.14, 1.87, 39.28], [2.15, 8.82, 39.15], [3.14, 1.87, 37.3], [4.13, 9.81, 37.3], [1.17, 0.87, 37.3], [2.15, 8.82, 35.46], [1.17, 5.84, 35.33], [2.15, 8.82, 33.49], [1.16, 0.88, 33.49], [4.13, 9.81, 33.49], [3.01, 1.89, 31.7], [2.18, 8.81, 31.52], [2.97, 1.91, 29.72], [4.0, 9.88, 29.62], [1.11, 0.83, 29.73], [1.19, 6.25, 27.69], [7.09, 3.85, 47.08], [7.09, 3.84, 45.12], [8.08, 1.86, 45.15], [5.12, 2.85, 45.15], [6.11, 0.88, 43.08], [5.12, 7.82, 43.16], [6.1, 0.88, 41.12], [5.11, 2.86, 41.12], [8.08, 1.87, 41.12], [7.09, 3.85, 39.28], [6.11, 0.88, 39.15], [7.09, 3.85, 37.3], [8.08, 1.87, 37.3], [5.12, 2.86, 37.3], [6.1, 0.88, 35.46], [5.12, 7.82, 35.33], [6.1, 0.88, 33.49], [5.11, 2.86, 33.49], [8.08, 1.87, 33.49], [7.07, 3.79, 31.75], [6.1, 0.82, 31.51], [7.06, 3.75, 29.69], [8.27, 1.7, 29.72], [4.74, 2.92, 29.56], [4.93, 8.16, 27.6], [9.06, 9.8, 47.08], [9.07, 9.8, 45.12], [0.18, 7.81, 45.15], [7.09, 8.8, 45.15], [8.08, 6.83, 43.08], [7.1, 3.85, 43.16], [8.08, 6.83, 41.12], [7.09, 8.81, 41.12], [0.18, 7.82, 41.12], [9.07, 9.81, 39.28], [8.08, 6.83, 39.15], [9.07, 9.81, 37.3], [0.18, 7.82, 37.3], [7.09, 8.81, 37.3], [8.08, 6.83, 35.46], [7.09, 3.85, 35.33], [8.08, 6.83, 33.49], [7.09, 8.81, 33.49], [0.18, 7.82, 33.49], [9.05, 9.69, 31.83], [8.07, 6.85, 31.51], [9.05, 9.72, 29.86], [0.21, 7.84, 29.77], [7.1, 8.8, 29.53], [8.66, 7.3, 25.96], [5.11, 7.82, 47.08], [5.12, 7.81, 45.12], [6.1, 5.83, 45.15], [3.14, 6.82, 45.15], [4.13, 4.85, 43.08], [3.15, 1.87, 43.16], [4.13, 4.85, 41.12], [3.14, 6.83, 41.12], [6.11, 5.84, 41.12], [5.12, 7.82, 39.28], [4.13, 4.85, 39.15], [5.12, 7.82, 37.3], [6.1, 5.84, 37.3], [3.14, 6.83, 37.3], [4.13, 4.85, 35.46], [3.14, 1.87, 35.33], [4.13, 4.85, 33.49], [3.14, 6.83, 33.49], [6.11, 5.84, 33.49], [5.13, 7.85, 31.6], [4.13, 4.88, 31.51], [5.04, 7.99, 29.63], [6.03, 6.22, 29.02], [3.14, 6.88, 29.54], [2.74, 1.66, 27.7]], "largest_force_eV_per_A": 0.076}, "notes_on_the_results": {"warnings": ["The slab of BaBr₂ carries a field, by which its levels are put 0.27 eV higher at the interface than in its middle. The values are less sure for that.", "In the slab of PbF₄, the elements' potentials have shifted from the bulk's by amounts that differ by 0.38 eV, and their mean places its edges.", "The joined cell has rearranged, moving an atom of Br in BaBr₂ by 1.9 Å and an atom of F in PbF₄ by 4.2 Å, and another search could end elsewhere.", "The crystals have begun to react or mix, and the values include that. These atoms have lost at least half of their shortest bonds to their own crystal, and are bonded to the other: 1 F of PbF₄ (from Pb to Ba).", "Alone, the slab of BaBr₂ has rearranged, moving an atom of Br by 3.6 Å. Its bare levels are that slab's, and the work is measured against it.", "The calculated cell of PbF₄ differs in shape from its measured one by over 5%, so the fit and the strains may not be the real crystal's.", "The method joins the film to the table's slab again only where under 0.5 J/m² of work is left, so this joined cell is the search's own, and may not be the lowest. A lower one would have a higher work, and could have another line-up and dipole.", "The comparison with measurements had each search's own bare slabs and joined cell, so it doesn't test a work that is found this way.", "The comparison with measurements had no search of the whole zone, and took every spin–orbit shift from r²SCAN, so it doesn't test how the edges of PbF₄ are found here."]}, "run_times": ["structure search with the learned potential PET-MAD and D3 (185 atoms): 789 s on 16 vCPUs (AMD EPYC).", "r²SCAN+rVV10 potentials and edges of a bulk crystal in our DFT code, 2 runs (5 to 12 atoms): 5 to 6 s each on 16 vCPUs (AMD EPYC).", "HSE06 band edges of a bulk crystal in our DFT code, 2 runs (5 to 12 atoms): 6 to 11 s each on 16 vCPUs (AMD EPYC, Intel Xeon).", "r²SCAN+rVV10 relaxation of a slab in our DFT code, 5 runs (60 to 185 atoms): 41 to 685 s each on 16 vCPUs (Intel Xeon).", "r²SCAN+rVV10 single point of a slab in our DFT code, 5 runs (60 to 185 atoms): 32 to 315 s each on 16 vCPUs (Intel Xeon).", "r²SCAN+rVV10 single point of the table's slab in our DFT code (60 atoms): 29 s on 16 vCPUs (Intel Xeon).", "HSE06 band edges of BaBr₂, at listed points and over the zone, in our DFT code (12 atoms): 16 s on 16 vCPUs (Intel Xeon).", "HSE06 band edges of PbF₄, at listed points and over the zone, in our DFT code (5 atoms): 10 s on 16 vCPUs (AMD EPYC).", "HSE06 band edges of PbF₄ over the zone, without and with spin–orbit coupling, each started from r²SCAN, in our DFT code (5 atoms): 79 s on 16 vCPUs (Intel Xeon)."]}